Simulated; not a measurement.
{"formula": "Nb14PdPt", "space_group": "Cmmm", "property": "orbital make-up of the electronic states", "method": {"name": "r²SCAN, with Löwdin's projections of the states", "program": "our DFT code", "known_error": "In our tests on 61 crystals, our DFT code and VASP agreed within 0.05 eV on a centre and 1 point on a share nine times in ten, but another choice of orbitals often changes a share by 10 to 60% of itself, and typically moves a centre by 0.1 eV, or by 0.3 for an early metal's d and 0.7 for a metal's p."}, "notes": ["Our DFT code projects the states on free atoms' orbitals, made orthogonal by Löwdin's method, and our own script averages over energy, so counts and shares are approximate.", "A shell's centre is the mean energy of the middle 80% of its filled states, over all its element's atoms, and its marks are the means around their 10% and 90% points. Its count includes its share of the bonds, so a formally empty shell has one too.", "Energies are from the Fermi level, and states are counted down to −12 eV, or −17 for Nb 4d. A shell may have gaps between its marks, so its centre is a mean and needn't be a level. Weight in a distant band can pull a mark far out, and the centre too.", "Densities of states are of both spins, and are converged to about 5%, except beside narrow peaks and in dips. Those at the Fermi level are averaged over about 0.1 eV, so beside a steep edge they take in its tail.", "The rest of the states lies in shells that aren't named, such as most elements' outer s, or in no orbital, as between the atoms. Most metals' empty p shells aren't projected on, so their neighbours' counts and shares take in part of that weight.", "These states are calculated without spin–orbit coupling, which would split Pt 5d."], "structure": {"cell": {"a": 6.644, "b": 9.342, "c": 9.064}, "sites": [["Nb", "2a", 0, 0, 0], ["Nb", "2b", 0.5, 0, 0], ["Nb", "4e", 0.25, 0.25, 0], ["Nb", "4f", 0.25, 0.25, 0.5], ["Nb", "8n", 0, 0.2499, 0.2556], ["Nb", "8o", 0.2497, 0, 0.2522], ["Pd", "2c", 0.5, 0, 0.5], ["Pt", "2d", 0, 0, 0.5]], "relaxed_in": "r²SCAN", "starting_structure": "a calculated one from the Alexandria database"}, "values": {"filled_shells": {"Nb 4d": {"electrons_per_atom": 4.2, "centre_eV": -1.84, "lower_mark_eV": -3.9, "upper_mark_eV": -0.4}, "Pd 4d": {"electrons_per_atom": 9.1, "centre_eV": -3.99, "lower_mark_eV": -4.8, "upper_mark_eV": -2.0}, "Pt 5d": {"electrons_per_atom": 8.7, "centre_eV": -4.35, "lower_mark_eV": -5.0, "upper_mark_eV": -2.2}}, "states_at_the_fermi_level_per_eV_per_atom": 0.91, "mean_states_per_eV_per_atom_in_ranges_from_the_fermi_level": {"−1.5 to 0 eV": 1.22, "−0.3 to 0 eV": 0.94, "0 to 0.3 eV": 0.87, "0 to 1.5 eV": 0.75}, "shares_at_the_fermi_level_percent": {"Nb 4d": 81, "Pd 4d": 3, "Pt 5d": 2, "the rest": 14}, "states_at_the_fermi_level_per_eV_per_atom_of_its_element": {"Nb 4d": 0.84, "Pd 4d": 0.45, "Pt 5d": 0.27}}, "ground_state": {"method": "r²SCAN", "program": "our DFT code", "energy_above_hull_meV_per_atom": 38, "magnetic_order": "none"}, "notes_on_the_results": {"notes": ["Within 1.5 eV of the Fermi level the density of states, per eV and atom and averaged over about 0.1 eV, is highest (1.46) at −0.55 eV. Within 1.5 eV of the Fermi level it is lowest (0.55) at +1.05 eV."]}, "run_times": {"this_property": ["Our DFT code, r²SCAN single point with density of states (16 atoms, 196 k-points, 1,152-point k-mesh for the density of states): 52 s on 16 vCPUs (AMD EPYC)."]}}